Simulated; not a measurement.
{"formula": "Th(HSO4)2(SO4)", "space_group": "P-1", "property": "relaxed structure and formation energy", "method": {"name": "r²SCAN", "program": "our DFT code", "known_error": "On oxides and halides in our tests, it missed measured formation enthalpies by 0.07 eV per atom and volumes by 1% on average. Its competing phases and elements may have used any of our builds. Put on one zero, their energies agreed within 0.13 meV per atom in nine of ten, but about one magnetic run in fifty ended in another state."}, "notes": ["The values with spin–orbit coupling rest on a further run, with no atom moved. All the others leave it out. In our tests on ThN and ThTe, the coupling raised the formation energy by 0.01 eV per atom in our DFT code, but by 0.06 and 0.03 in VASP.", "The hull is built from a list of measured and predicted phases of these elements, in the same method. Most of those were relaxed by a learned potential and then loosely by DFT, which in a few left the potential's cell as it was.", "In our tests the cohesive energies of Th to Cm missed by up to 1 eV per atom.", "A label such as H1 counts that element's sites, in the structure's order.", "The formation energy is relative to fcc Th, H₂ molecules, orthorhombic S₈ and O₂ molecules.", "Our list of phases has no other structure of this formula, so none was compared.", "Thorium has no stable isotope, so this crystal is radioactive.", "The gap in r²SCAN is typically 20 to 30% too narrow, by our tests.", "With spin–orbit coupling a gap in r²SCAN is usually too narrow, so it needn't be nearer the real one than the gap without."], "structure": {"cell": {"a": 5.785, "b": 9.04, "c": 9.58, "alpha": 65.08, "beta": 87.75, "gamma": 88.82}, "sites": [["Th", "2i", 0.2461, 0.3244, 0.3239], ["H", "2i", 0.1313, 0.7747, 0.0935], ["H", "2i", 0.4503, 0.1785, 0.7717], ["S", "2i", 0.2501, 0.398, 0.6881], ["S", "2i", 0.2546, 0.6951, 0.925], ["S", "2i", 0.2632, 0.8765, 0.4084], ["O", "2i", 0.0168, 0.4292, 0.7357], ["O", "2i", 0.0593, 0.7109, 0.8282], ["O", "2i", 0.0722, 0.7675, 0.4995], ["O", "2i", 0.1974, 0.0448, 0.379], ["O", "2i", 0.2205, 0.8207, 0.9958], ["O", "2i", 0.286, 0.2155, 0.7887], ["O", "2i", 0.2698, 0.5329, 0.049], ["O", "2i", 0.2691, 0.4294, 0.5261], ["O", "2i", 0.3054, 0.8594, 0.2646], ["O", "2i", 0.4242, 0.4888, 0.7267], ["O", "2i", 0.4682, 0.7499, 0.8328], ["O", "2i", 0.4748, 0.8301, 0.5003]], "relaxed_in": "r²SCAN", "before_relaxation": {"source": "a calculated one from the Materials Project", "space_group": "P-1", "cell": {"a": 5.79, "b": 9.234, "c": 9.8, "alpha": 65.03, "beta": 87.9, "gamma": 89.01}, "sites": [["Th", "2i", 0.2471, 0.3209, 0.3271], ["H", "2i", 0.1658, 0.7866, 0.0844], ["H", "2i", 0.4212, 0.1784, 0.7744], ["S", "2i", 0.2464, 0.403, 0.6842], ["S", "2i", 0.2536, 0.6947, 0.9223], ["S", "2i", 0.264, 0.8781, 0.409], ["O", "2i", 0.0156, 0.4446, 0.7238], ["O", "2i", 0.0571, 0.7066, 0.8282], ["O", "2i", 0.0663, 0.7759, 0.4982], ["O", "2i", 0.206, 0.0454, 0.3787], ["O", "2i", 0.2217, 0.8307, 0.9785], ["O", "2i", 0.2657, 0.2218, 0.7921], ["O", "2i", 0.2666, 0.5421, 0.0527], ["O", "2i", 0.2706, 0.422, 0.5287], ["O", "2i", 0.3094, 0.8587, 0.2694], ["O", "2i", 0.4284, 0.4886, 0.7207], ["O", "2i", 0.4687, 0.7404, 0.8307], ["O", "2i", 0.4722, 0.8278, 0.5042]]}}, "values": {"formation_energy_eV_per_atom": -1.852, "energy_above_hull_meV_per_atom": 0, "cohesive_energy_eV_per_atom": 4.83, "band_gap_eV": 5.18, "gap_is_direct": false, "least_direct_gap_eV": 5.2, "density_g_per_cm3": 3.82, "volume_Å3_per_atom": 12.61, "magnetic_order": "none", "formation_energy_with_spin_orbit_eV_per_atom": -1.852, "band_gap_with_spin_orbit_eV": 5.08, "least_direct_gap_with_spin_orbit_eV": 5.1, "dimensions_of_bonding": 3, "is_polar": false, "nearest_neighbours_Å": {"H–O": 0.98, "S–O": 1.45, "Th–O": 2.35}, "neighbours": {"Th": "9 O at 2.35 to 2.54 Å [ThO₉ tricapped trigonal prism]", "H1": "1 O at 0.98 Å, facing 1 O at 2.05 Å (O–H···O 147°)", "H2": "1 O at 1.03 Å, facing 1 O at 1.51 Å (O–H···O 175°)", "S1, S2 and S3": "4 O at 1.45 to 1.55 Å", "O1, O2, O3, O4, O7, O8, O10, O11 and O12": "1 S at 1.45 to 1.48 Å and 1 Th at 2.35 to 2.54 Å", "O5 and O6": "1 H at 0.98 to 1.03 Å and 1 S at 1.53 to 1.55 Å", "O9": "1 S at 1.46 Å"}, "lowest_mixture_of_other_formulas": [{"formula": "Th(SO4)2", "space_group": "P2_1/c", "share_of_atoms": 0.611, "formation_energy_eV_per_atom": -2.253, "structure_is_by_analogy": true}, {"formula": "H2SO4", "space_group": "C2/c", "share_of_atoms": 0.389, "formation_energy_eV_per_atom": -1.193, "structure_is_from": "the Materials Project"}], "energy_above_that_mixture_meV_per_atom": -12}, "notes_on_the_results": {"notes": ["DFT reaches this structure both by itself and after a learned potential has taken the relaxation's first steps. No distortion of lower symmetry was looked for, except any that an order of spins or orbitals brings, so the crystal may be unstable against one.", "Through its 9 O, Th shares corners with 9 S. Through its 4 O, each S shares corners with 3 Th.", "The relaxed crystal is itself among the listed phases, one from the Materials Project, and the Materials Project or the COD lists a sample in its space group.", "No moments survive from a start with parallel spins.", "The band gap is indirect, from Γ to the zone-boundary point k = (0, 0.5, 0). The least direct gap lies at a point near k = (0, 0.21, 0.18). Here k is in the reciprocal axes of the conventional cell."]}, "run_times": {"relaxation_and_ground_state": ["The learned potential PET-MAD, first guess at the structure, which DFT may not use (36 atoms): 18 s on 4 vCPUs (Intel Xeon).", "Our DFT code, r²SCAN single point, 3 runs (36 atoms): from 19 s (24 k-points, spin-polarised) to 30 s (96 k-points) on 16 vCPUs (AMD EPYC), summing to 69 s.", "Our DFT code, r²SCAN single point (36 atoms, 12 k-points): 20 s on 4 vCPUs (AMD EPYC).", "Our DFT code, r²SCAN relaxation, 2 runs (36 atoms): 22 s (12 k-points, 13 steps) and 25 s (24 k-points, 11 steps) on 16 vCPUs (AMD EPYC).", "Our DFT code, r²SCAN single point with band energies, 2 runs (36 atoms, 24 k-points): 21 s (bands at 68 k-points) and 24 s (bands at 53 k-points) on 16 vCPUs (AMD EPYC).", "Our DFT code, r²SCAN+SOC single point with band energies, 2 runs (36 atoms, 12 k-points): 22 s (bands at 14 k-points) and 22 s (with a search for the band edges over many further k-points) on 16 vCPUs.", "Together these used 57 vCPU-minutes."]}}